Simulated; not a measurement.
{"formula": "Y6AsTe5", "space_group": "C2/m", "property": "relaxed structure and formation energy", "method": {"name": "r²SCAN+rVV10", "program": "dft"}, "notes": ["A learned potential took the relaxation's first steps, and DFT finished it. No distortion of lower symmetry was looked for, except any that an order of spins or orbitals brings, so the crystal may be unstable against one.", "The values with spin–orbit coupling rest on a further run, with no atom moved. All the others leave it out.", "The hull is built from a list of measured and predicted phases of these elements, in the same method. Most of those were relaxed by a learned potential and then loosely by DFT, which in a few left the potential's cell as it was.", "In our tests the cohesive energies of 22 transition metals missed by 0.4 eV per atom on average, and a compound carries its elements' errors in proportion.", "The states at the Fermi level are averaged over about 0.1 eV.", "A label such as Y1 counts that element's sites, in the structure's order.", "The formation energy is relative to hcp Y (ferromagnetic in r²SCAN+rVV10, unlike the real metal; the moments lower that metal by about 40 meV per Y atom), grey As and trigonal Te.", "Our list of phases has no other structure of this formula, so none was compared."], "structure": {"cell": {"a": 7.461, "b": 12.951, "c": 7.458, "beta": 109.46}, "sites": [["Y", "4i", 0.2257, 0, 0.7636], ["Y", "8j", 0.2287, 0.153, 0.2299], ["As", "2a", 0, 0, 0], ["Te", "2d", 0, 0.5, 0.5], ["Te", "4g", 0, 0.335, 0], ["Te", "4h", 0, 0.1751, 0.5]], "relaxed_in": "r²SCAN+rVV10", "before_relaxation": {"source": "a calculated one from the Alexandria database", "space_group": "C2/m", "cell": {"a": 7.498, "b": 13.018, "c": 7.505, "beta": 109.37}, "sites": [["Y", "4i", 0.2251, 0, 0.7627], ["Y", "8j", 0.2282, 0.153, 0.229], ["As", "2a", 0, 0, 0], ["Te", "2d", 0, 0.5, 0.5], ["Te", "4g", 0, 0.3353, 0], ["Te", "4h", 0, 0.1756, 0.5]]}}, "values": {"formation_energy_eV_per_atom": -1.636, "energy_above_hull_meV_per_atom": 12, "cohesive_energy_eV_per_atom": 5.11, "band_gap_eV": 0.0, "states_at_fermi_level_per_eV_per_atom": 0.46, "unenhanced_sommerfeld_coefficient_mJ_per_K2_per_mol_of_atoms": 1.1, "density_g_per_cm3": 6.09, "volume_Å3_per_atom": 28.31, "magnetic_order": "none", "formation_energy_with_spin_orbit_eV_per_atom": -1.628, "band_gap_with_spin_orbit_eV": 0.0, "states_at_fermi_level_with_spin_orbit_per_eV_per_atom": 0.47, "dimensions_of_bonding": 3, "is_polar": false, "nearest_neighbours_Å": {"Y–As": 2.8, "Y–Te": 3.06}, "neighbours": {"Y1": "1 As at 2.82 Å and 5 Te (2 at 3.08, 2 at 3.10 and 1 at 3.28 Å) [YAsTe₅ octahedron, angles 85 to 95°]", "Y2": "1 As at 2.80 Å and 5 Te (3 at 3.06, 1 at 3.07 and 1 at 3.22 Å) [YAsTe₅ octahedron, angles 84 to 96°]", "As": "6 Y (4 at 2.80 and 2 at 2.82 Å)", "Te1": "6 Y (4 at 3.06 and 2 at 3.28 Å)", "Te2": "6 Y (2 at 3.06, 2 at 3.07 and 2 at 3.08 Å)", "Te3": "6 Y (2 at 3.06, 2 at 3.10 and 2 at 3.22 Å)"}, "shortest_distances_of_other_pairs_Å": {"Y–Y": 3.94}, "lowest_mixture_of_other_formulas": [{"formula": "YTe", "space_group": "P6_3/mmc", "share_of_atoms": 0.667, "formation_energy_eV_per_atom": -1.578, "structure_is_by_analogy": true}, {"formula": "Y2AsTe", "space_group": "P6_3/mmc", "share_of_atoms": 0.333, "formation_energy_eV_per_atom": -1.787, "structure_is_by_analogy": true}], "energy_above_that_mixture_meV_per_atom": 12}, "notes_on_the_results": {"notes": ["Through its 1 As and 5 Te, each Y shares edges with 12 Y, and corners with 6 Y (Y–As/Te–Y 169 to 180°).", "The YTe in the mixture lies 35 meV per atom below a measured form, which is in space group Fm-3m (COD 9008769).", "The relaxed crystal is itself among the listed phases, one from Alexandria.", "No lower state came from starting with parallel or opposed spins."], "on_the_method": {"known_error": "On compounds with a large volume per atom in our tests, it missed measured formation enthalpies by 0.06 eV per atom and volumes by 1.7% on average. Its competing phases and elements may have used any of our builds. Put on one zero, their energies agreed within 0.13 meV per atom in nine of ten, but about one magnetic run in fifty ended in another state."}}, "run_times": {"relaxation_and_ground_state": ["The learned potential PET-MAD, first guess at the structure, which DFT may not use (12 atoms): 16 s on 4 vCPUs (Intel Xeon).", "r²SCAN+rVV10 single point (12 atoms, 3×3×3 k-mesh, spin-polarised): 23 s on 4 vCPUs (AMD EPYC).", "r²SCAN+rVV10 single point, 10 runs: from 5 s (12 atoms, 96 k-points, light settings) to 21 s (12 atoms, 96 k-points, spin-polarised, light settings) on 16 vCPUs (AMD EPYC), summing to 2.3 min.", "r²SCAN+rVV10 relaxation (12 atoms, 5×5×5 k-mesh, 5 steps): 13 s on 16 vCPUs (AMD EPYC).", "r²SCAN+rVV10 single point with band energies (12 atoms, 135 k-points, bands at 211 k-points): 17 s on 16 vCPUs (AMD EPYC).", "r²SCAN+rVV10 single point with density of states (12 atoms, 4×4×4 k-mesh, 8×8×8 k-mesh for the density of states): 9 s on 16 vCPUs (AMD EPYC).", "r²SCAN+rVV10+SOC single point with density of states (12 atoms, 4×4×4 k-mesh, 8×8×8 k-mesh for the density of states): 55 s on 16 vCPUs (AMD EPYC).", "Together these used 64 vCPU-minutes."]}}